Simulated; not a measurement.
{"formula": "Ba2Ag2AsP", "space_group": "P-6m2", "property": "refractive index and optical absorption", "method": {"name": "r²SCAN+rVV10 by independent particles, moved to HSE06's gap, without excitons, local fields, phonons or spin–orbit coupling", "program": "dft", "known_error": "In our tests on 54 crystals with direct gaps over 1.2 eV, it missed the refractive index measured below the gap by 3% on average, while Abbe numbers were about a quarter too high, and absorption near the edge was often only half the measured."}, "notes": ["The onsets share the error of HSE06's gap. In our tests on 80 compounds of Cu or Ag, HSE06 missed the measured gap by 0.35 eV on average, and was usually too narrow."], "caution": "Some of these results are doubtful; see the notes after them.", "values": {"refractive_index_at_long_wavelengths": 3.3, "electronic_permittivity": 10.9, "refractive_index_at_589_nm": 4.21, "refractive_index_at_589_nm_by_polarisation": {"across c": 4.52, "along c": 3.54}, "birefringence_at_long_wavelengths": 0.6, "birefringence_at_589_nm": 0.976, "abbe_number": null, "onset_of_direct_absorption_at_1_per_μm_eV": 0.94, "onset_above_band_gap_eV": 0.15, "onset_of_direct_absorption_at_10_per_μm_eV": 1.99, "direct_absorption_at_589_nm_per_μm": 14, "efficiency_of_an_ideal_solar_cell_0.5_μm_thick_by_direct_absorption_percent": 22.9}, "structure": {"cell": {"a": 4.548, "c": 8.881}, "sites": [["Ba", "2g", 0, 0, 0.2468], ["Ag", "1c", "1/3", "2/3", 0], ["Ag", "1f", "2/3", "1/3", 0.5], ["As", "1d", "1/3", "2/3", 0.5], ["P", "1e", "2/3", "1/3", 0]], "relaxed_in": "r²SCAN+rVV10", "starting_structure": "a calculated one from the Open Quantum Materials Database"}, "ground_state": {"method": "r²SCAN+rVV10", "program": "dft", "energy_above_hull_meV_per_atom": 4, "magnetic_order": "none"}, "notes_on_the_results": {"notes": ["Every transition is moved up by 0.32 eV, which makes the least direct gap 0.90 eV, as in HSE06. The band gap in HSE06 is 0.79 eV, and without phonons nothing is absorbed between the two.", "The transition across r²SCAN+rVV10's least direct gap, at Γ, is allowed: its Kane energy 2|p|²/m is 7.00 eV, as a mean over polarisations (10 across c and 0.00 along c). That is summed over the 2 transitions within about 0.03 eV of the lowest.", "Some polarisation reaches 1 per μm at 0.92 eV, and at 2.00 eV all of them do, a spread of 1.08 eV. By axis, it is first reached at 0.92 eV across c and 2.00 eV along c.", "Up to 8 eV, the mean ε₂, smoothed, has peaks of 17 at 2.7 eV and 9.4 at 4.4 eV.", "Light of 589 nm lies above the direct gap, so the index there is the real part of a complex one, which we haven't tested and which can change fast with the wavelength. The mean index rises by 0.0747 from 656 to 486 nm, for an Abbe number of 43.0, which doesn't count, since the crystal absorbs at or near those wavelengths.", "Sunlight (AM1.5G) offers 55.2 mA/cm² above the band gap of 0.79 eV, of which a film 500 nm thick on a mirror, with no reflection at its front, absorbs 49.4 by direct transitions. With only the radiative loss of a perfect absorber with that gap, a film's efficiency would be 22.9%.", "The remaining notes are on the crystal's structure and ground state.", "In r²SCAN+rVV10, a gap as narrow as this crystal's is often half the real one, or less."]}, "run_times": {"this_property": ["HSE06 single point with band energies (6 atoms, 108 k-points, bands at 2 k-points): 25 s on 16 vCPUs (AMD EPYC).", "r²SCAN+rVV10 single point with independent-particle optics, 2 runs (6 atoms, 256 k-points): 16 s (1 k-point for the optics, 20 empty bands) and 3.5 min (40 empty bands) on 4 vCPUs (AMD EPYC).", "Together these used 22 vCPU-minutes."]}}